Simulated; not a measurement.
{"formula": "NbCo5Ga4", "space_group": "P4/mmm", "property": "magnetic ground state among collinear orders", "method": {"name": "r²SCAN", "program": "dft", "known_error": "On metals of V to Ni other than oxides and halides in our tests, it told rightly whether a magnet has a net moment or is an antiferromagnet in 82 of 96, made strong magnets' net moments 14% too large on average, and gave moments to 13 of 22 that have no magnetic order. Its competing phases and elements may have used any of our builds. Put on one zero, their energies agreed within 0.13 meV per atom in nine of ten, but about one magnetic run in fifty ended in another state."}, "notes": ["The moments are spins alone, and a site's is that within a sphere whose radius is about 0.4 of its atom's shortest bond.", "A label such as Co1 counts that element's sites, in the structure's order.", "r²SCAN puts the magnetic metals Cr, Fe and Co too low in energy beside many of their compounds, so one that has been made can seem unstable, most of all where that element is among its competing phases.", "Plain r²SCAN's moments in the antiferromagnetic metals that we tested were about right where the measured ones are large, but 1 to 2 μB too high where those are about 2 μB or less. Plain r²SCAN also gives moments, small or large, to many metals that have no magnetic order."], "caution": "Some of these results are doubtful; see the notes after them.", "structure": {"cell": {"a": 2.883, "c": 14.81}, "sites": [["Nb", "1a", 0, 0, 0], ["Co", "1d", 0.5, 0.5, 0.5], ["Co", "2h", 0.5, 0.5, 0.1157], ["Co", "2h", 0.5, 0.5, 0.3104], ["Ga", "2g", 0, 0, 0.2116], ["Ga", "2g", 0, 0, 0.4041]], "relaxed_in": "r²SCAN", "starting_structure": "a calculated one from the Alexandria database"}, "values": {"magnetic_order": "antiferromagnetic", "kind_of_order_is_decided_in_this_method": true, "net_moment_μB_per_formula_unit": 0.0, "site_moments_μB": {"Co1": [0.79, -0.79], "Co2": [1.36, -1.36], "Co3": [0.81, -0.81]}, "list_of_orders": [{"order": "the ground state's order (spins opposed in all of the Co1–Co3 pairs at 2.78 Å, none of the Co2–Co3 pairs at 2.83 Å, half of the Co1–Co1 pairs at 2.91 Å and all of the Co2–Co2 pairs at 3.26 Å)", "energy_meV_per_magnetic_atom": -12.4}, {"order": "spins opposed in none of the Co1–Co3 pairs at 2.78 Å, none of the Co2–Co3 pairs at 2.83 Å, half of the Co1–Co1 pairs at 2.91 Å and all of the Co2–Co2 pairs at 3.26 Å", "energy_meV_per_magnetic_atom": -9.8}, {"order": "spins opposed in all of the Co1–Co3 pairs at 2.78 Å, none of the Co2–Co3 pairs at 2.83 Å, half of the Co1–Co1 pairs at 2.91 Å and none of the Co2–Co2 pairs at 3.26 Å", "energy_meV_per_magnetic_atom": -2.1}, {"order": "spins opposed in all of the Co1–Co3 pairs at 2.78 Å, none of the Co2–Co3 pairs at 2.83 Å, none of the Co1–Co1 pairs at 2.91 Å and none of the Co2–Co2 pairs at 3.26 Å", "energy_meV_per_magnetic_atom": 0}]}, "ground_state": {"method": "r²SCAN", "program": "dft", "energy_above_hull_meV_per_atom": 67}, "notes_on_the_results": {"notes": ["By their coarse meshes of k-points, the list's energies can be several meV off.", "Spins are opposed in all of the Co1–Co3 pairs at 2.81 Å and in half of the Co1–Co1 pairs at 2.88 Å.", "This is the lowest state found from 30 collinear starts. The list's distances and energies, per Co, are from rougher runs with fewer k-points, on the structure relaxed from parallel spins. With the two compared states relaxed and with the full k-points, this state lies 32 meV per Co below the state that parallel spins led to. Some spins of a parallel start turned over by themselves, so there is no relaxed parallel state to compare with. The list leaves out further states, from −1.9 up.", "In its magnetic order, a distortion strains the crystal by up to 2.5%, which is averaged out in the structure that is given."]}}